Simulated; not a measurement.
{"formula": "FrFeCr2O8", "space_group": "P-3", "property": "magnetic ordering temperature, exchange couplings and magnons", "method": {"name": "r²SCAN+U (U = 2.5 eV on Fe and 1 eV on Cr) fit to collinear orders' energies, with a classical Monte Carlo", "program": "The DFT code and UppASD 6.0.2", "known_error": "On oxides and fluorides with a U it was mostly too low, and came within a quarter of the measured ordering temperature for 7 of 9 in our first test but only 1 of 11 in a second, where it gave 0.1 to 2 times the measured one, and it was far too high for a ferromagnetic iodide."}, "notes": ["These values belong to the calculated collinear order, which may well not be the real one, and another order would have others.", "The couplings are from the energies of collinear orders, with the relaxed crystal held. 6 runs were made, in cells of up to 24 atoms. The k-meshes have 24 to 36 points.", "The model leaves out anisotropy, which can hold a collinear order against a small gain.", "The Curie–Weiss temperature is much rougher than an ordering temperature, and can have the wrong sign where couplings compete.", "A coupling's neighbours are the number of such pairs that an atom of its first site has, on average.", "With the same couplings, quantum spins S would have mean-field and Curie–Weiss temperatures (S + 1)/S times as large as these classical ones.", "With a U the couplings and magnons may still be too strong. Classical spins order too low, which can hide that in the temperature.", "The values leave out spin–orbit coupling.", "The remaining notes are on the crystal's structure and ground state.", "Nearly all the compounds of Fr from which the hull is built are copies of like elements' compounds, so a missing competing phase is likelier than usual.", "In our tests on oxides, the gap in r²SCAN with a U missed measured ones by 0.5 eV on average, and was about as often too wide as too narrow.", "r²SCAN+U can choose the wrong magnetic order, or give one to a crystal that really has none."], "caution": "Some of these results are doubtful; see the notes after them.", "values": {"neel_temperature_K": null, "mean_field_temperature_K": null, "curie_weiss_temperature_K": -21, "model_keeps_the_order": false, "magnon_bandwidth_meV": null, "mean_spins_with_what_they_induce_μB": {"Fe": 5.0}, "chief_couplings": [{"pair": "Fe–Fe", "distance_Å": 5.33, "neighbours": 6, "spins": "67% opposed", "J_meV": -0.92}, {"pair": "Fe–Fe", "distance_Å": 8.42, "neighbours": 2, "spins": "opposed", "J_meV": 0.0}]}, "structure": {"cell": {"a": 5.327, "c": 8.423}, "sites": [["Fr", "1a", 0, 0, 0], ["Fe", "1b", 0, 0, 0.5], ["Cr", "2d", "1/3", "2/3", 0.3006], ["O", "2d", "1/3", "2/3", 0.1102], ["O", "6g", 0.0923, 0.3379, 0.3614]], "relaxed_in": "r²SCAN+U (U = 2.5 eV on Fe and 1 eV on Cr)", "starting_structure": "a guess, made by putting other elements into another crystal's structure, with its cell estimated from like compounds, by learned potentials and a fit to DFT's volumes"}, "ground_state": {"method": "r²SCAN+U", "program": "dft", "energy_above_hull_meV_per_atom": 0, "magnetic_order": "antiferromagnetic"}, "notes_on_the_results": {"notes": ["They are fitted to E = −Σ J e·e over pairs of unit vectors, so a positive J favours parallel spins. There are 2 couplings, out to 8.4 Å, which take in those of longer bonds. The fit misses the energies by 0.00 meV per spin, where those energies span 3.7 meV per spin.", "All of one atom's couplings add up to: Fe +1.84 meV. In such a sum each counts as positive where it favours this order. In the model, parallel spins lie 3.7 meV per spin above this order, with the structure held.", "Cooled in UppASD, the model ends in a spiral or canted state, 0.46 meV per spin below this order. That gain is 33.2% of the cooled state's energy. In that state the Fe–Fe pairs at 5.33 Å that are parallel in this order have a mean cosine of −0.50, and the Fe–Fe pairs at 5.33 Å that are opposed in this order have a mean cosine of −0.50.", "In a classical Monte Carlo (UppASD) the cooled state orders at 3.5 K, against 11 K in mean field. Since that state isn't the collinear order that was calculated, neither of its temperatures is given as a value. In one direction its order has next to no stiffness, since its layers or chains are hardly coupled or since couplings cancel, and a lone layer or chain of such spins never quite orders. So the Monte Carlo's figure is only an estimate: the temperature at which the order spreads across the finite sample that was simulated, or across one of its layers. Whether and where the real crystal orders would depend on its anisotropy and on quantum fluctuations, which are left out."]}, "run_times": {"this_property": ["r²SCAN+U single point, 6 runs (24 atoms, spin-polarised): from 14 s to 43 s (both of those: 36 k-points) on 16 vCPUs (Intel Xeon), summing to 3.1 min.", "UppASD, classical Heisenberg Monte Carlo temperature scan with the model's ground state (2 spins and 8 couplings per cell, supercells of some thousands of spins): 33 s on 16 vCPUs (Intel Xeon).", "Together these used 59 vCPU-minutes."]}}